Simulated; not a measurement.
{"film": "amorphous La₂O₃", "guest": "Fe", "method": "Plane-wave PAW DFT in our DFT code, at Γ, in fixed periodic cells with one added atom of the guest. Many starts were proposed by a learned potential, and r²SCAN found every structure here, with a cutoff of 330 eV, coarse grids and a held total spin. Energies are single points at those structures, with a free spin and the program's search for lower electronic states, in r²SCAN, r²SCAN+rVV10 and PBEsol at 570 eV, and in HSE06 and DD-PBE0 at 510 eV. (The cutoffs are smooth, and the program's warnings quote their upper ends, 10% higher.) Another method may prefer another site, spin or path than r²SCAN's. DD-PBE0 is PBE0 with 1/ε∞ of exact exchange, here 0.24. A full shell with a wide gap was tested for a magnetic state only in r²SCAN. There is no spin–orbit coupling, and no thermal or zero-point term. A cell's highest filled and lowest empty Kohn–Sham levels are given where they lie at the guest, shifted for its images, which can put them outside the gap.", "cells": "The film is modelled by 6 periodic cells, with no surface, which were chosen from 9 for a low energy and a wide gap. First the learned potential PET-MAD-S 1.6 quenched them from the melt at a median rate of about 400 K/ps, with springs to keep hot anions from pairing. r²SCAN, in an earlier build of our DFT code, then aged each by keeping whichever of over 100 local disturbances lowered it, and r²SCAN+rVV10 relaxed it to zero stress. This record uses 2 of them. Cell 2 is left out, as its film partly crystallised during the searches.", "check_against_measurements": "We found no measured energy of solution or charge level to check these against. Ten ions' bonds in silica, two silicate glasses and As₂Se₃ were a mean of 3.7% from those in X-ray absorption, and mostly too long, which missed our mark of 3%. The measured ions have compensating charges nearby, which these lack, and six are in a glass of another composition.", "known_errors": "Cells scatter by a median 0.14 eV, and in 10 trials another seed's first search moved the stablest energy by a mean of 0.15 eV (each about 6% of a typical one), and at worst by 0.65 eV. In cells four times as large, 9 energies at charge +1 moved by a mean of 0.02 eV (about 1%), 16 at +2 by 0.10 eV (2%), and 10 at higher charges by 0.25 eV (5%), and at worst by 0.53 eV. About a tenth of charged sites have a potential that is centred away from the guest, and can be further off. VASP's r²SCAN, at the same structures, differed from 21 energies of solution by a mean of 0.04 eV (1.5%). A search twice as hard found a site over 0.1 eV lower for 16 of 81 charges, and ended that much higher for 3. Real films have rarer and deeper sites, and other defects, than a few small cells do, and their density may differ.", "film_alone": {"atoms_in_a_cell": {"La": 42, "O": 63}, "density_g_per_cm3": 6.2, "r²SCAN_permittivity_at_Γ_as_a_median_of_three_cells": {"static": 26.45, "optical": 4.24}, "gap_at_Γ_eV": {"r²SCAN": 3.77, "r²SCAN+rVV10": 3.68, "PBEsol": 3.3, "HSE06": 4.79, "DD-PBE0": 5.44}}, "definitions": "An energy of solution is that of moving one atom from its own crystal (ferromagnetic bcc Fe, relaxed in each semilocal method on a dense mesh), or from the vacuum, to the lowest site found in a cell. Any electrons go to or from the middle of that method's gap. A real contact sets another Fermi level, and each eV higher adds the charge × 1 eV, so a negative energy needn't mean that the metal dissolves. A charge is the whole cell's, and needn't be the guest's oxidation state. Its images are corrected by Kumagai and Oba's scheme. Charges from −1 to +3 were tried. A learned potential relaxed over 100 starts in a cell, in its voids and its bonds, and at each charge r²SCAN relaxed the lowest few and some others. In cell 2 r²SCAN also started from low sites found there for Sb, Mg and Cu. In cell 3 r²SCAN also started from low sites found there for Mo, Pt and Co. The guest replaces no atom, so a slow reaction with the film could end lower. A charge has values only if r²SCAN leaves no loose electron, hole or spin in the film in at least half of the cells, though the film's own bonds may take up or give a pair of electrons. A level under 0 or over the gap lies in a band. Two of the film's atoms count as bonded up to 0.33 Å over their covalent radii's sum, unless both are Si, Ge, B or P and they share two or more N, O or C neighbours. A bond is listed as broken or made only if their distance also changes by over 0.5 Å, and a metal's contacts with metals, Si or Ge aren't listed.", "stablest_charge_at_mid-gap": {"r²SCAN": "+3", "r²SCAN+rVV10": "+3", "PBEsol": "+3", "HSE06": "+3", "DD-PBE0": "+3"}, "its_mean_energy_of_solution_eV": {"from_its_crystal": {"r²SCAN": -0.62, "r²SCAN+rVV10": -0.87, "PBEsol": 0.22}, "from_the_free_atom": {"r²SCAN": -5.25, "r²SCAN+rVV10": -5.75, "PBEsol": -5.44, "HSE06": -4.89, "DD-PBE0": -4.94}}, "references'_moments_μB": {"the_free_atom": 4.0, "an_atom_of_its_crystal": {"r²SCAN": 2.6, "r²SCAN+rVV10": 2.6, "PBEsol": 2.1}}, "mean_charge_levels_over_the_valence_edge_eV": {"r²SCAN": {"+3/+2": 2.11, "+2/+1": 2.65, "+1/0": 3.17}, "r²SCAN+rVV10": {"+3/+2": 2.1, "+2/+1": 2.64, "+1/0": 3.13}, "PBEsol": {"+3/+2": 1.73, "+2/+1": 2.22, "+1/0": 2.65}, "HSE06": {"+3/+2": 2.64, "+2/+1": 3.4, "+1/0": 4.08}, "DD-PBE0": {"+3/+2": 2.96, "+2/+1": 3.73, "+1/0": 4.4}}, "methods_agree_on": {"the_stablest_charge": true, "the_sign_from_its_crystal": false, "the_sign_from_the_free_atom": true}, "by_charge": {"0": {"mean_from_its_crystal_eV": {"r²SCAN": 1.65, "r²SCAN+rVV10": 1.49, "PBEsol": 1.87}, "mean_from_the_free_atom_eV": {"r²SCAN": -2.98, "r²SCAN+rVV10": -3.39, "PBEsol": -3.79, "HSE06": -1.95, "DD-PBE0": -2.01}, "r²SCAN_lowest_sites": {"cell 1": {"from_its_crystal_eV": 1.38, "film's_bonds_changed": "none", "neighbours_Å": "O 1.79, O 1.81, La 3.09, La 3.67, La 3.88", "guest's_Bader_charge_e": 0.2, "cell's_moment_μB": 2.0, "guest's_Hirshfeld_moment_μB": 2.08, "highest_filled_level": {"over_the_film's_valence_edge_eV": 2.8, "share_on_the_guest": 0.83}, "atoms_within_3.6_Å_of_the_guest_xyz": "O 1.63 -0.71 0.22; O -1.63 0.79 0.05; La -1.81 -2.37 0.79; La -1.88 1.19 2.35; La 2.40 0.76 2.11; La -1.09 3.12 -0.82; O 0.28 0.58 3.44; O -1.47 -1.11 -3.01; La -3.12 0.08 -1.70; La 3.22 -0.29 -1.56"}, "cell 3": {"from_its_crystal_eV": 1.92, "film's_bonds_changed": {"broken": {"La–O": 3}, "made": {"La–O": 5}}, "neighbours_Å": "O 1.80, O 1.83, La 3.44", "guest's_Bader_charge_e": 0.65, "cell's_moment_μB": 4.0, "guest's_Hirshfeld_moment_μB": 2.89, "atoms_within_3.6_Å_of_the_guest_xyz": "O -1.01 -1.45 0.37; O 0.85 1.59 -0.31; O 1.65 0.16 2.43; La 2.02 0.63 -2.27; La -1.63 -0.77 2.65; O -1.81 1.76 2.00; La -0.87 3.26 0.41; La 2.94 -1.42 1.08; O -2.49 2.15 -1.05"}}}, "+1": {"mean_from_its_crystal_eV": {"r²SCAN": 0.36, "r²SCAN+rVV10": 0.2, "PBEsol": 0.87}, "mean_from_the_free_atom_eV": {"r²SCAN": -4.27, "r²SCAN+rVV10": -4.69, "PBEsol": -4.79, "HSE06": -3.64, "DD-PBE0": -3.69}, "r²SCAN_lowest_sites": {"cell 1": {"from_its_crystal_eV": 0.22, "charge_correction_in_that_eV": 0.09, "film's_bonds_changed": "none", "neighbours_Å": "O 1.76, O 1.79, La 3.20, La 3.66", "guest's_Bader_charge_e": 0.6, "cell's_moment_μB": 3.0, "guest's_Hirshfeld_moment_μB": 2.8, "highest_filled_level": {"over_the_film's_valence_edge_eV": 1.0, "share_on_the_guest": 0.84}, "lowest_empty_level": {"over_the_film's_valence_edge_eV": 3.28, "share_on_the_guest": 0.81}, "atoms_within_3.6_Å_of_the_guest_xyz": "O 1.59 -0.71 0.24; O -1.62 0.76 0.11; La -1.93 -2.41 0.81; La 2.40 0.77 2.16; La -2.03 1.23 2.40; O 0.19 0.60 3.36; O -1.50 -1.11 -2.94; La -1.21 3.17 -0.81; La 3.21 -0.30 -1.56"}, "cell 3": {"from_its_crystal_eV": 0.49, "charge_correction_in_that_eV": 0.05, "film's_bonds_changed": {"broken": {"La–O": 3}, "made": {"La–O": 5}}, "neighbours_Å": "O 1.80, O 1.83, La 3.44", "guest's_Bader_charge_e": 0.66, "cell's_moment_μB": 3.0, "guest's_Hirshfeld_moment_μB": 2.89, "highest_filled_level": {"over_the_film's_valence_edge_eV": 1.49, "share_on_the_guest": 0.89}, "atoms_within_3.6_Å_of_the_guest_xyz": "O -1.01 -1.44 0.37; O 0.86 1.59 -0.30; O 1.67 0.15 2.42; La 2.01 0.66 -2.26; La -1.63 -0.75 2.64; O -1.80 1.75 1.99; La -0.87 3.27 0.39; La 2.95 -1.42 1.05; O -2.49 2.16 -1.07"}}}, "+2": {"mean_from_its_crystal_eV": {"r²SCAN": -0.4, "r²SCAN+rVV10": -0.61, "PBEsol": 0.3}, "mean_from_the_free_atom_eV": {"r²SCAN": -5.03, "r²SCAN+rVV10": -5.49, "PBEsol": -5.35, "HSE06": -4.65, "DD-PBE0": -4.7}, "r²SCAN_lowest_sites": {"cell 1": {"from_its_crystal_eV": -0.38, "charge_correction_in_that_eV": 0.15, "film's_bonds_changed": {"broken": {"La–O": 14}, "made": {"La–O": 8}}, "neighbours_Å": "O 1.89, O 1.90, O 2.00, O 2.10", "guest's_Bader_charge_e": 1.26, "cell's_moment_μB": 4.0, "guest's_Hirshfeld_moment_μB": 3.42, "highest_filled_level": {"over_the_film's_valence_edge_eV": 1.83, "share_on_the_guest": 0.76}, "atoms_within_3.6_Å_of_the_guest_xyz": "O -1.78 -0.51 0.40; O 1.22 -1.31 0.61; O 1.03 0.80 -1.52; O 0.31 1.86 0.92; La 1.86 0.13 2.59; La -1.50 2.73 -0.79; La -0.34 -0.04 -3.27; La 2.79 -1.12 -1.32; La -2.25 0.56 2.50; O -2.22 1.21 -2.37; La 2.41 2.53 -0.49"}, "cell 3": {"from_its_crystal_eV": -0.42, "charge_correction_in_that_eV": 0.14, "film's_bonds_changed": {"broken": {"La–O": 21}, "made": {"La–O": 22}}, "neighbours_Å": "O 1.85, O 1.86, O 1.88", "guest's_Bader_charge_e": 1.17, "cell's_moment_μB": 4.0, "guest's_Hirshfeld_moment_μB": 3.41, "highest_filled_level": {"over_the_film's_valence_edge_eV": 1.25, "share_on_the_guest": 0.8}, "atoms_within_3.6_Å_of_the_guest_xyz": "O -0.81 -1.61 -0.44; O 1.63 0.81 -0.36; O -0.86 1.27 1.09; La 1.01 2.93 0.87; La 0.04 0.21 3.24; La -2.56 -0.84 -1.91; La 2.77 -0.90 -1.69; O -2.39 1.51 -1.85; O -1.53 -1.59 2.75"}}}, "+3": {"mean_from_its_crystal_eV": {"r²SCAN": -0.62, "r²SCAN+rVV10": -0.87, "PBEsol": 0.22}, "mean_from_the_free_atom_eV": {"r²SCAN": -5.25, "r²SCAN+rVV10": -5.75, "PBEsol": -5.44, "HSE06": -4.89, "DD-PBE0": -4.94}, "r²SCAN_lowest_sites": {"cell 1": {"from_its_crystal_eV": -0.46, "charge_correction_in_that_eV": 0.4, "film's_bonds_changed": {"broken": {"La–O": 15}, "made": {"La–O": 9}}, "neighbours_Å": "O 1.84, O 1.87, O 1.88, O 1.90", "guest's_Bader_charge_e": 1.63, "cell's_moment_μB": 5.0, "guest's_Hirshfeld_moment_μB": 3.87, "highest_filled_level": {"over_the_film's_valence_edge_eV": -0.03, "share_on_the_guest": 0.33}, "lowest_empty_level": {"over_the_film's_valence_edge_eV": 2.24, "share_on_the_guest": 0.73}, "atoms_within_3.6_Å_of_the_guest_xyz": "O 1.16 -1.30 0.61; O -1.77 -0.56 0.21; O 0.77 0.75 -1.54; O 0.25 1.56 1.05; La 1.83 0.05 2.65; La -1.59 2.65 -0.93; La 2.74 -1.24 -1.42; La -2.29 0.50 2.39; La -0.45 -0.12 -3.42; La 2.41 2.48 -0.54; O -2.32 1.13 -2.49"}, "cell 3": {"from_its_crystal_eV": -0.78, "charge_correction_in_that_eV": 0.34, "film's_bonds_changed": {"broken": {"La–O": 22}, "made": {"La–O": 22}}, "neighbours_Å": "O 1.84, O 1.87, O 1.87, O 1.95", "guest's_Bader_charge_e": 1.64, "cell's_moment_μB": 5.0, "guest's_Hirshfeld_moment_μB": 3.88, "highest_filled_level": {"over_the_film's_valence_edge_eV": 0.4, "share_on_the_guest": 0.36}, "lowest_empty_level": {"over_the_film's_valence_edge_eV": 2.53, "share_on_the_guest": 0.74}, "atoms_within_3.6_Å_of_the_guest_xyz": "O -0.08 -1.72 -0.65; O 1.65 0.76 -0.45; O -0.41 0.70 1.69; O -1.51 0.78 -0.95; La 1.28 2.45 1.52; La -2.39 -1.48 -1.51; La -0.22 2.04 -2.64; La -2.03 2.65 0.52; La 2.86 -1.43 -1.12; O 0.05 3.48 -0.51"}}}}, "charges_with_no_value": {"−1": "In r²SCAN much of the spin lies in the film, away from the guest, in most or all of the cells."}, "doubts": ["Some of these results are doubtful; see the notes after them."], "notes_on_the_results": {"doubts": ["At charge 0 in cell 3, in r²SCAN, r²SCAN+rVV10, PBEsol, HSE06 and DD-PBE0, an electron lies in the film, away from the guest."]}, "run_times": ["the guest's starting places, by geometry alone, 2 runs: 5 to 7 s each on 4 vCPUs (AMD EPYC 9755).", "relaxations with a learned potential, and not DFT, 20 runs (106 atoms): 4 to 16 s each on one shared H100.", "relaxations at each charge, in r²SCAN at the searches' cutoff, in our DFT code, 2 runs (106 atoms): 483 to 676 s each on one H100.", "relaxations at each charge, in r²SCAN at the searches' cutoff, in our DFT code, 6 runs (106 atoms): 1,025 to 6,187 s each on 4 vCPUs (AMD EPYC, AMD EPYC 9755).", "single points in r²SCAN, then r²SCAN+rVV10, then PBEsol, with the search for lower states, in our DFT code, 10 runs (105 to 106 atoms): 85 to 1,045 s each on 8 vCPUs (AMD EPYC, AMD EPYC 9755).", "single points in HSE06, then DD-PBE0, with the search for lower states, in our DFT code, 2 runs (105 atoms): 14 to 15 s each on one H200.", "relaxations of the film with the guest taken out, in r²SCAN at the searches' cutoff, in our DFT code, 2 runs (105 atoms): 985 to 997 s each on 4 vCPUs (AMD EPYC 9755).", "single points in r²SCAN, with the search for lower states, in our DFT code, 2 runs (105 atoms): 202 to 403 s each on 8 vCPUs (AMD EPYC 9755).", "single points in HSE06, then DD-PBE0, with the search for lower states, in our DFT code, 8 runs (106 atoms): 40 to 64 s each on one H100.", "the free atom in r²SCAN, in our DFT code (1 atoms): 56 s on 8 vCPUs (AMD EPYC).", "the free atom in r²SCAN+rVV10, in our DFT code (1 atoms): 90 s on 8 vCPUs (AMD EPYC).", "the free atom in PBEsol, in our DFT code (1 atoms): 75 s on 8 vCPUs (AMD EPYC).", "the free atom in HSE06, in our DFT code (1 atoms): 60 s on 8 vCPUs (AMD EPYC).", "the free atom in DD-PBE0, in our DFT code (1 atoms): 253 s on 8 vCPUs (Intel Xeon).", "the guest's own crystal, relaxed in r²SCAN, in our DFT code (1 atoms): 8 s on 8 vCPUs (AMD EPYC).", "the guest's own crystal, relaxed in r²SCAN+rVV10, in our DFT code (1 atoms): 10 s on 8 vCPUs (AMD EPYC).", "the guest's own crystal, relaxed in PBEsol, in our DFT code (1 atoms): 7 s on 8 vCPUs (AMD EPYC)."]}